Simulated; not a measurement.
{"formula": "CuInCr4S8", "space_group": "F-43m", "property": "infrared spectrum", "method": {"name": "r²SCAN, from the harmonic vibrations at Γ and the Born charges, with those charges from Berry phases, and with the electronic permittivity in PBEsol+U (U = 2.8 eV on Cr)", "program": "dft", "known_error": "In our tests of r²SCAN on 200 measured infrared and Raman lines of 41 crystals, half of the frequencies were within 1.6% and nine in ten within 7%, soft ones worst, but no intensity was compared with a measurement; none of those tests was on a magnet."}, "notes": ["By symmetry, the optical modes are 3A1 + 3E, seen in Raman spectra alone; 7T2, seen in both Raman and infrared spectra; and 3T1, seen in neither.", "Only a few kinds of bond are examined in naming a mode's motion, so it may also stretch others.", "The magnetic order has less symmetry than the atoms, and the modes are averaged over its domains, so any splitting that it causes is left out.", "The lines are at their harmonic, transverse frequencies. Stability away from Γ wasn't calculated. Intensities are areas, averaged over directions and for a mole of the formula as it's written. A relative one has the largest as 100, and is null where symmetry forbids the line. Only the main shares of the kinetic energy are given.", "The remaining notes are on the crystal's structure and ground state.", "r²SCAN can choose the wrong magnetic order, or give one to a crystal that really has none."], "caution": "Some of these results are doubtful; see the notes after them.", "values": {"infrared_active_lines": 7, "strongest_line_cm-1": 326, "its_intensity_km_per_mol": 2223, "total_intensity_km_per_mol": 3328, "highest_polar_longitudinal_frequency_cm-1": 391, "lines": [{"frequency_cm-1": 107, "symmetry": "T2", "relative_intensity": 2, "raman_active": true, "kinetic_energy": "In 63%, S 18%"}, {"frequency_cm-1": 116, "symmetry": "T2", "relative_intensity": 0, "raman_active": true, "kinetic_energy": "Cu 72%"}, {"frequency_cm-1": 138, "symmetry": "T1", "relative_intensity": null, "raman_active": false, "kinetic_energy": "Cr 57%, S 43%"}, {"frequency_cm-1": 199, "symmetry": "E", "relative_intensity": null, "raman_active": true, "kinetic_energy": "Cr 78%, S 22%"}, {"frequency_cm-1": 223, "symmetry": "T2", "relative_intensity": 0, "raman_active": true, "kinetic_energy": "Cr 51%, S 33%"}, {"frequency_cm-1": 237, "symmetry": "T1", "relative_intensity": null, "raman_active": false, "kinetic_energy": "S 99%"}, {"frequency_cm-1": 255, "symmetry": "E", "relative_intensity": null, "raman_active": true, "kinetic_energy": "S 99%"}, {"frequency_cm-1": 278, "symmetry": "A1", "relative_intensity": null, "raman_active": true, "kinetic_energy": "Cr 86%"}, {"frequency_cm-1": 290, "symmetry": "T2", "relative_intensity": 13, "raman_active": true, "kinetic_energy": "S 90%"}, {"frequency_cm-1": 303, "symmetry": "E", "relative_intensity": null, "raman_active": true, "kinetic_energy": "S 79%, Cr 21%", "motion": "stretches Cr–S"}, {"frequency_cm-1": 303, "symmetry": "T1", "relative_intensity": null, "raman_active": false, "kinetic_energy": "S 58%, Cr 42%", "motion": "stretches Cr–S"}, {"frequency_cm-1": 326, "symmetry": "T2", "relative_intensity": 100, "raman_active": true, "kinetic_energy": "S 52%, Cr 48%", "motion": "stretches Cr–S"}, {"frequency_cm-1": 353, "symmetry": "T2", "relative_intensity": 3, "raman_active": true, "kinetic_energy": "S 83%"}, {"frequency_cm-1": 375, "symmetry": "A1", "relative_intensity": null, "raman_active": true, "kinetic_energy": "S 87%", "motion": "stretches Cr–S"}, {"frequency_cm-1": 383, "symmetry": "T2", "relative_intensity": 31, "raman_active": true, "kinetic_energy": "S 71%, Cr 26%", "motion": "stretches Cr–S"}, {"frequency_cm-1": 402, "symmetry": "A1", "relative_intensity": null, "raman_active": true, "kinetic_energy": "S 99%"}]}, "structure": {"cell": {"a": 10.073}, "sites": [["Cu", "4a", 0, 0, 0], ["In", "4c", 0.25, 0.25, 0.25], ["Cr", "16e", 0.6304, 0.6304, 0.6304], ["S", "16e", 0.3897, 0.3897, 0.3897], ["S", "16e", 0.8676, 0.8676, 0.8676]], "relaxed_in": "r²SCAN", "starting_structure": "a calculated one from the Materials Cloud three-dimensional crystals database, as copied in the data set Massive Atomic Diversity"}, "ground_state": {"method": "r²SCAN", "program": "dft", "energy_above_hull_meV_per_atom": 0, "magnetic_order": "antiferromagnetic"}, "notes_on_the_results": {"notes": ["HSE06 gave no electronic permittivity. The response to a field didn't converge with the k-points of our usual mesh, and no finer one was run. So PBEsol stood in for HSE06, with a U of 2.8 eV on Cr. In our tests PBEsol+U's value was 8 to 34% above HSE06's in seven magnets, and 81% in one with a narrow gap, so it doesn't compare well with another crystal's in HSE06.", "The Born charges, as means over directions and each element's atoms, are 0.49 for Cu, 3.19 for In, 2.14 for Cr and −1.53 for S. A line's dipole needn't follow from the mean Born charges, since their principal values run from 1.45 to 3.52 for Cr and from −1.98 to −0.71 for S. A flat surface's strongest phonon polariton, at which the permittivity is −1, lies at 342 cm⁻¹.", "The remaining notes are on the crystal's structure and ground state.", "In its magnetic order, a distortion strains the crystal by up to 0.3% and shifts atoms by up to 0.01 Å, which is averaged out in the structure that is given.", "Without a U, the gap in r²SCAN of a compound with moments on an open d shell can be several times too narrow."]}, "run_times": {"this_property": ["r²SCAN finite-difference Γ-point phonons with their ground state (28 atoms, 75 k-points, spin-polarised): 27 min on 16 vCPUs (AMD EPYC).", "r²SCAN single point with Berry-phase polarisation, 17 runs (28 atoms, 144 k-points, spin-polarised): 4.2 to 9.8 min each on 16 vCPUs (AMD EPYC), summing to 2.1 h.", "HSE06 single point (28 atoms, 3×3×3 k-mesh, spin-polarised): 7.5 min on 16 vCPUs (Intel Xeon).", "HSE06 DFPT permittivity and Born charges with their ground state (28 atoms, 3×3×3 k-mesh, spin-polarised): 94 min on 32 vCPUs (AMD EPYC).", "PBEsol+U single point, 2 runs (28 atoms, spin-polarised): 58 s (36 k-points) and 2.0 min (72 k-points) on 4 vCPUs (AMD EPYC).", "PBEsol+U single point with band energies, 3 runs (28 atoms, 72 k-points, spin-polarised): from 50 s (bands at 5 k-points) to 80 s (bands at 45 k-points) on 16 vCPUs (AMD EPYC), summing to 3.3 min.", "PBEsol+U DFPT permittivity and Born charges with their ground state (28 atoms, 75 k-points, 384-point k-mesh for the field's response in a reduced basis, spin-polarised): 6.4 min on 32 vCPUs (AMD EPYC).", "Together these used 97 vCPU-hours."]}}